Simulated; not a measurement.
{"formula": "Ti7WN8", "space_group": "Fm-3m", "property": "core-level shift in X-ray photoemission", "of": {"line": "W 4f", "reference": "tungsten, in space group 229"}, "method": {"name": "r²SCAN without spin–orbit coupling, with a core electron lifted to the Fermi level on one atom in a supercell of 64 atoms, and the valence electrons relaxed (ΔSCF). Our own script subtracts the reference crystal's result", "program": "VASP 6.6.1", "known_error": "In our tests on 43 lines of metals it missed the measured shifts by 0.3 eV on average, and Pd's and Pt's in intermetallics were about 0.6 too high."}, "notes": ["A positive shift is a higher binding energy than the reference's. The initial-state part is from the level's depth in the ground state, and the screening part is positive where the hole is screened less well than in the reference. Satellites, vibrations and surfaces are left out.", "The level's depth is from the crystal's own cell, and the screening part from two runs of the supercell with the same settings, with the hole and without. There the hole's atom is a species of its own, and the others may have softer PAW files.", "The reference was calculated at its measured structure."], "structure": {"cell": {"a": 8.484}, "sites": [["Ti", "4a", 0, 0, 0], ["Ti", "24d", 0, 0.25, 0.25], ["W", "4b", 0.5, 0.5, 0.5], ["N", "8c", 0.25, 0.25, 0.25], ["N", "24e", 0.247, 0, 0]], "relaxed_in": "r²SCAN", "starting_structure": "an ordered model of a disordered alloy, made by putting other elements into a structure from the Materials Project or the Crystallography Open Database and relaxing it with the learned potential PET-OMat"}, "values": {"binding_energy_from_the_fermi_level_eV": 32.22, "binding_energy_shift_eV": 0.82, "initial_state_part_eV": 1.22, "screening_part_eV": -0.4, "counted_from": "the Fermi level", "reference_counted_from": "the Fermi level"}, "ground_state": {"method": "r²SCAN", "program": "our DFT code", "energy_above_hull_meV_per_atom": 53, "magnetic_order": "none"}, "run_times": {"this_property": ["VASP, r²SCAN ground state with its core levels, 2 runs: 26 s (1 atom, 24×24×24 k-mesh) and 2.5 min (16 atoms, 9×9×9 k-mesh) on 16 vCPUs (AMD EPYC).", "VASP, r²SCAN ΔSCF core-level binding energy from a ground state and a core-hole run, 2 runs: 5.2 min (27 atoms, 4×4×4 k-mesh) and 13 min (64 atoms, 54 k-points) on 16 vCPUs.", "Together these used 5.7 vCPU-hours.", "Its runs, timed or not, include those on its reference."]}}